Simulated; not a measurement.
{"material": "amorphous Sn₇₀Si₁₆Zn₁₄ oxide", "nominal_atomic_percent": {"O": 65.03, "Si": 5.59, "Sn": 24.48, "Zn": 4.9}, "how_its_cells_were_made": "The learned potential PET-MAD-S 1.6 cooled 6 melts of about 101 atoms (starting temperature 3200 to 3700 K) at 69 to 81 K/ps, with its pressure corrected to DFT's, to 45% of their starting temperature, and then to 300 K in a few ps. VASP, in r²SCAN+rVV10 without spin, then relaxed each glass's atoms and volume at 0 K. Springs kept the hot anions from pairing. So fast a quench leaves more disorder than a real glass has, and the composition may really crystallise or unmix.", "cell": "Number 1 of 6. One cell's values scatter about the glass's.", "atoms_in_the_cell": {"O": 67, "Si": 6, "Sn": 25, "Zn": 5}, "structure": {"method": "A learned potential's quench, last relaxed in r²SCAN+rVV10 by our DFT code.", "cubic_cell_side_angstrom": 10.895, "positions_angstrom": {"O": [[5.5, 7.61, 3.9], [10.28, 2.38, 4.05], [2.27, 2.39, 4.24], [4.38, 6.05, 9.73], [0.69, 2.92, 6.53], [2.49, 8.09, 2.68], [1.1, 1.99, 9.03], [4.48, 10.0, 2.18], [10.85, 6.4, 7.22], [10.06, 6.83, 10.01], [6.43, 7.74, 9.56], [9.16, 9.28, 5.34], [5.18, 6.99, 1.05], [6.58, 9.33, 5.77], [0.16, 6.24, 1.95], [7.33, 2.27, 9.09], [9.86, 8.65, 2.19], [9.05, 3.31, 6.87], [4.54, 9.55, 7.57], [1.25, 10.07, 1.07], [2.22, 0.7, 6.72], [8.59, 8.48, 8.05], [8.87, 9.9, 0.08], [7.18, 9.86, 2.06], [1.13, 4.7, 9.29], [5.77, 1.23, 2.59], [3.3, 1.76, 1.53], [7.7, 4.51, 10.58], [4.14, 5.59, 5.61], [3.66, 2.75, 9.95], [5.84, 0.25, 0.1], [7.67, 7.07, 5.95], [7.98, 2.86, 3.1], [3.2, 5.24, 3.1], [9.47, 5.28, 4.8], [2.35, 4.17, 0.8], [7.11, 1.46, 6.04], [0.44, 1.83, 1.04], [9.6, 0.25, 8.63], [2.05, 7.14, 0.04], [2.96, 10.86, 9.31], [5.49, 6.85, 7.13], [0.73, 9.07, 6.64], [0.34, 7.81, 4.27], [1.6, 10.77, 3.87], [3.24, 3.7, 7.01], [4.87, 1.43, 7.8], [8.31, 1.92, 0.48], [4.25, 8.82, 10.28], [5.61, 4.28, 8.34], [9.52, 0.2, 2.49], [6.71, 4.1, 5.74], [6.77, 10.32, 8.55], [5.09, 3.71, 1.03], [4.27, 10.73, 4.71], [7.93, 7.31, 0.7], [10.08, 4.01, 0.94], [1.38, 5.28, 5.24], [8.43, 5.62, 2.42], [2.95, 8.45, 5.57], [1.43, 8.73, 8.97], [8.0, 7.86, 3.61], [4.64, 2.93, 4.1], [6.1, 5.26, 3.34], [9.74, 3.13, 9.47], [2.5, 6.72, 7.68], [10.27, 0.66, 6.25]], "Si": [[5.86, 10.76, 1.68], [7.82, 8.47, 5.11], [3.59, 3.07, 0.64], [8.83, 9.88, 1.69], [5.07, 7.39, 10.38], [8.28, 3.02, 10.2]], "Sn": [[2.33, 9.23, 10.66], [10.54, 4.63, 6.26], [4.98, 10.75, 9.24], [6.1, 5.94, 5.32], [0.96, 6.64, 9.12], [3.98, 8.86, 3.86], [6.54, 8.45, 7.67], [10.29, 1.97, 7.87], [9.8, 9.78, 7.14], [6.73, 6.9, 2.29], [9.68, 2.17, 2.08], [0.68, 3.28, 10.62], [2.14, 6.11, 1.76], [6.12, 3.31, 2.8], [3.06, 4.17, 4.78], [1.39, 7.2, 5.92], [0.79, 1.35, 5.06], [9.25, 5.76, 0.59], [4.09, 5.49, 7.72], [9.78, 6.68, 3.47], [3.72, 1.21, 3.36], [6.52, 2.85, 7.31], [2.54, 9.69, 7.35], [0.76, 9.3, 2.82], [2.9, 2.08, 8.15]], "Zn": [[5.68, 0.19, 6.03], [5.73, 4.56, 10.23], [8.01, 0.32, 9.86], [8.58, 8.25, 9.99], [8.43, 2.64, 5.0]]}}, "density": {"method": "The volume that VASP's r²SCAN+rVV10 gave after the learned potential's quench.", "known_error": "It was 4% from the measured density (root mean square) in 45 oxide glasses and dense films.", "g_per_cm3": 5.82}, "thermal_conductivity": {"method": "Calculated by the harmonic theory of Allen and Feldman, in r²SCAN+rVV10 without spin, by our plane-wave PAW DFT code. That relaxed the cell's atoms again at its volume, to 0.003 eV/Å, and found its force constants by perturbation theory, at 500 eV and Γ. They were interpolated to 4×4×4 wavevectors, with the long-ranged forces of the Born charges. A mode's diffusivity sums its couplings to the others by the heat flux, and we gave that sum's delta function a Gaussian's standard deviation of 1.1 meV, which is four spacings of the lower half of the modes. The modes have Bose–Einstein statistics, and the structure is frozen at every temperature. Anharmonicity, the long free paths of sound waves, any electrons' heat and a film's interfaces are left out.", "known_error": "It usually reads low, and it failed its check on films. For about 55 bulk oxide glasses at room temperature, it gave a median 0.8 of the measured value, and 0.65 to 1.1 for eight in ten. About a quarter of those were measured as diffusivities, which we multiplied by our own heat capacities. For 19 oxide and nitride films the median was 0.8 too, but that range was 0.5 to 1.6, and it predicted the changes between one laboratory's films no better than assuming none. In–Zn and In–Ga–Zn oxides read 0.45 to 0.75, and no oxide of Hf or Zr could be checked. Other temperatures are nearly unchecked, and the cold values can be much lower still, as Si₃N₄'s was at 100 K.", "at_300_k_w_per_m_k": 0.752, "along_x_y_and_z_at_300_k_w_per_m_k": [0.709, 0.748, 0.799], "by_temperature_w_per_m_k": {"100 K": 0.419, "150 K": 0.554, "200 K": 0.645, "250 K": 0.708, "300 K": 0.752, "400 K": 0.807, "500 K": 0.837, "600 K": 0.856}}, "dielectric_response": {"method": "Perturbation theory in r²SCAN+rVV10 by our DFT code, on a shifted 2×2×2 mesh, with the ions' part from the harmonic modes at Γ. One soft mode can dominate that part in a cell.", "known_error": "These weren't themselves checked against measurements. In 356 oxide cells both constants were a median 2% above those of a method in VASP, whose static constant erred by about 25% against measured oxides. That one was 1.6 to 1.8 times too high for five of nine films with much La or Zr, and only 0.4 to 0.6 of the four highest measured constants, those of Nb₂O₅, SrTa₂O₆, LaLuO₃ and a bismuth borate.", "electronic_dielectric_constant": 3.92, "static_dielectric_constant": 15.7, "mean_born_charges_e": {"O": -1.99, "Si": 3.39, "Sn": 4.06, "Zn": 2.32}}, "run_times": ["r²SCAN+rVV10 relaxation, perturbation theory with a field and Allen–Feldman sums in our DFT code (103 atoms): 661 s on 16 vCPUs (AMD EPYC)."]}